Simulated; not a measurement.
{"formula": "LaCuTa2O7Br", "space_group": "P4/mmm", "property": "refractive index and optical absorption", "method": {"name": "r²SCAN by independent particles, moved to HSE06's gap, without excitons, local fields, phonons or spin–orbit coupling", "program": "dft", "known_error": "We have no test on magnets, and in our tests on 54 other crystals with direct gaps over 1.2 eV, it missed the refractive index measured below the gap by 3% on average."}, "notes": ["The onsets share the error of HSE06's gap. In our tests on nine magnetic oxides of copper, HSE06's gap was always wider than the measured one, by 1.4 eV on average.", "The remaining notes are on the crystal's structure and ground state.", "r²SCAN can choose the wrong magnetic order, or give one to a crystal that really has none."], "caution": "Some of these results are doubtful; see the notes after them.", "values": {"refractive_index_at_long_wavelengths": 2.2, "electronic_permittivity": 4.85, "refractive_index_at_589_nm": 2.47, "refractive_index_at_589_nm_by_polarisation": {"across c": 2.6, "along c": 2.2}, "birefringence_at_long_wavelengths": 0.127, "birefringence_at_589_nm": 0.43, "abbe_number": null, "onset_of_direct_absorption_at_1_per_μm_eV": 2.19, "onset_above_band_gap_eV": 0.06, "onset_of_direct_absorption_at_10_per_μm_eV": 2.71, "direct_absorption_at_589_nm_per_μm": 0, "efficiency_of_an_ideal_solar_cell_0.5_μm_thick_by_direct_absorption_percent": 17.8}, "structure": {"cell": {"a": 3.894, "c": 11.702}, "sites": [["La", "1a", 0, 0, 0], ["Cu", "1d", 0.5, 0.5, 0.5], ["Ta", "2h", 0.5, 0.5, 0.1912], ["O", "1c", 0.5, 0.5, 0], ["O", "2h", 0.5, 0.5, 0.3435], ["O", "4i", 0, 0.5, 0.1552], ["Br", "1b", 0, 0, 0.5]], "relaxed_in": "r²SCAN", "starting_structure": "a calculated one from the Materials Project"}, "ground_state": {"method": "r²SCAN", "program": "dft", "energy_above_hull_meV_per_atom": 44, "magnetic_order": "antiferromagnetic"}, "notes_on_the_results": {"notes": ["Every transition is moved up by 1.64 eV, which makes the least direct gap 2.14 eV, as in HSE06. That is also its band gap, to within 0.02 eV.", "The transition across r²SCAN's least direct gap is forbidden or nearly so: its Kane energy 2|p|²/m is under 0.01 eV. The first transition at that point whose mean Kane energy is 1 eV or more lies 2.54 eV higher.", "Some polarisation reaches 1 per μm at 2.17 eV, and at 2.69 eV all of them do, a spread of 0.52 eV. By axis, it is first reached at 2.18 eV across c and 2.69 eV along c.", "Up to 9 eV, the mean ε₂, smoothed by 0.1 eV, has 5 peaks, of which the lowest in energy and the most prominent are 2.7 at 2.8 eV, 4.7 at 3.2 eV, 1.3 at 4.7 eV and 6.0 at 7.5 eV.", "The mean index rises by 0.1410 from 656 to 486 nm, for an Abbe number of 10.5, which doesn't count, since the crystal absorbs at or near those wavelengths.", "Sunlight (AM1.5G) offers 11.9 mA/cm² above the band gap of 2.13 eV, of which a film 500 nm thick on a mirror, with no reflection at its front, absorbs 10.6. With only the radiative loss of a perfect absorber with that gap, a film's efficiency would be 17.8%. That is as uncertain as the absorption near the edge.", "The shift exceeds the gap that it corrects, so the strength of the absorption near the edge is uncertain. Where that absorption is strong, the index is uncertain too, even at long wavelengths. In a magnet one shift for all transitions is crude, and those within an ion's own shell, which colour many such crystals, are missing. r²SCAN misplaces the f levels of La, so the transitions from or to them are unreliable.", "The order of its spins splits polarisations that the given structure makes alike, so the spread of the onsets is unsure, and the birefringence may owe something to that order.", "The remaining notes are on the crystal's structure and ground state.", "Without a U, the gap in r²SCAN of a compound with moments on an open d shell can be several times too narrow."]}, "run_times": {"this_property": ["HSE06 single point with band energies (24 atoms, 18 k-points, bands at 8 k-points, spin-polarised): 64 s on 16 vCPUs (Intel Xeon).", "r²SCAN single point with independent-particle optics (24 atoms, 400 k-points, 200-point k-mesh for the optics, 224 bands, k·p interpolation between the k-points, spin-polarised): 2.1 min on 16 vCPUs (Intel Xeon).", "r²SCAN single point with independent-particle optics (24 atoms, 400 k-points, 1 k-point for the optics, 72 empty bands, spin-polarised): 97 s on 16 vCPUs (Intel Xeon).", "Together these used 77 vCPU-minutes."]}}